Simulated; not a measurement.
{"series": "Knocking Ti off bare C54-TiSi₂(001), from atom 72", "what_changes": "the kick's angle from the normal, at one azimuth", "about": "These values are gathered from the members' own records, and the series may have further members that aren't given here. A pair of members is compared in the methods that have both. The methods disagree on it if two put it in opposite orders, each by more than any stated margin, and it's otherwise too close to tell if one is within that margin. Signs are counted likewise. A percentage is null where the mean size is within the margin. Agreement between methods doesn't show that they're right.", "quantities": [{"quantity": "the frozen removal energy, in eV", "methods_and_checks": ["In VASP, on few k-points. The energy to take the kicked atoms far away with every atom frozen, theirs and the slab's, as single points on the r²SCAN structure. The slab and the free atoms are each neutral, and each the lowest that a few starting spins led to. The other methods start from r²SCAN's electronic states, and only rVV10 has long-range dispersion. Nothing relaxes, so it's more than a desorption energy. It can't be measured."], "members": [{"member": "0°", "r²SCAN": 6.58, "r²SCAN+rVV10": 6.82, "PBEsol": 7.75, "RPBE": 6.51}, {"member": "25°", "r²SCAN": 6.58, "r²SCAN+rVV10": 6.82, "PBEsol": 7.75, "RPBE": 6.51}, {"member": "50°", "r²SCAN": 6.58, "r²SCAN+rVV10": 6.82, "PBEsol": 7.75, "RPBE": 6.51}], "agreement": {"margin": 0.1, "all methods": {"on_each_member's_sign": {"agree": 3, "disagree": 0}, "on_each_pair's_order": {"agree": 0, "disagree": 0, "too_close_to_tell": 3}}, "r²SCAN+rVV10 against r²SCAN": {"on_each_member's_sign": {"agree": 3, "disagree": 0}, "on_each_pair's_order": {"agree": 0, "disagree": 0, "too_close_to_tell": 3}, "mean_difference": 0.24, "mean_absolute_difference_as_percent_of_the_mean_size": 3.6, "mean_absolute_difference_in_changes_between_members_as_percent_of_their_mean_size": null}, "PBEsol against r²SCAN": {"on_each_member's_sign": {"agree": 3, "disagree": 0}, "on_each_pair's_order": {"agree": 0, "disagree": 0, "too_close_to_tell": 3}, "mean_difference": 1.17, "mean_absolute_difference_as_percent_of_the_mean_size": 17.8, "mean_absolute_difference_in_changes_between_members_as_percent_of_their_mean_size": null}, "RPBE against r²SCAN": {"on_each_member's_sign": {"agree": 3, "disagree": 0}, "on_each_pair's_order": {"agree": 0, "disagree": 0, "too_close_to_tell": 3}, "mean_difference": -0.07, "mean_absolute_difference_as_percent_of_the_mean_size": 1.1, "mean_absolute_difference_in_changes_between_members_as_percent_of_their_mean_size": null}}}]}